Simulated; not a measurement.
{"formula": "NbS3", "space_group": "P2_1/m", "property": "surface energy and work function", "of": {"face": "(1 0 0)", "terminations": ["S, with S at 1.64 Å, Nb at 1.84 Å, 2 S at 3.36 Å and S at 4.28 Å beneath it as cut", "S, with S at 0.12 Å, Nb at 1.63 Å, S at 2.23 Å, S at 2.75 Å, S at 3.47 Å, S at 3.87 Å and Nb at 4.07 Å beneath it as cut"]}, "method": {"name": "r²SCAN+rVV10 on a slab", "program": "dft", "known_error": "In our r²SCAN tests, work functions were 0.2 eV too low on average and up to 0.7 (37 faces of 16 crystals), and five elements' mean surface energies within 21% of measurement; compounds' are untested."}, "notes": ["The surface stress is rough: in our test on one face of a metal, it went from 0.8 to 1.9 N/m with the mesh and the thickness.", "Layers, chains or molecules can stay where the learned potential left them, with forces under the limit, so the outer atoms' moves are unsure.", "The cut isn't flat, but goes round some atoms.", "The cut breaks 4.0 Nb–S (2.58 to 2.85 Å) bonds per nm², for the two new faces together.", "The slab's two sides differ, so its energy and stress are their means, and any pair of numbers is in the order of the terminations.", "The slab is bare and stoichiometric. A learned potential (PET-OMat) chose its cut and starting positions, from which r²SCAN+rVV10 relaxed it, with its middle held. A reconstruction may have been missed, and no other thickness was tried."], "structure": {"cell": {"a": 9.588, "b": 3.356, "c": 14.762, "beta": 107.65}, "sites": [["Nb", "2e", 0.024, 0.25, 0.3814], ["Nb", "2e", 0.3384, 0.25, 0.0404], ["Nb", "2e", 0.3949, 0.25, 0.7036], ["S", "2e", 0.1275, 0.25, 0.5645], ["S", "2e", 0.4038, 0.25, 0.2235], ["S", "2e", 0.461, 0.25, 0.9053], ["S", "2e", 0.5835, 0.25, 0.4143], ["S", "2e", 0.7713, 0.25, 0.2527], ["S", "2e", 0.7721, 0.25, 0.6016], ["S", "2e", 0.8272, 0.25, 0.0691], ["S", "2e", 0.8404, 0.25, 0.9321], ["S", "2e", 0.9322, 0.25, 0.7342]], "relaxed_in": "r²SCAN+rVV10", "starting_structure": "a calculated one from the Materials Project", "slab": {"atoms": 48, "thickness_A": 18.3, "surface_cell": {"a": 3.36, "b": 14.76, "gamma": 90.0}}}, "values": {"mean_surface_energy_J_per_m2": 0.46, "work_function_eV": [6.16, 4.71], "mean_tensile_surface_stress_averaged_over_directions_N_per_m": 0.3, "outer_atoms_move_out_from_slab_middle_A": [{"S": -0.39}, {"S": -0.05}]}, "ground_state": {"method": "r²SCAN+rVV10", "program": "dft", "energy_above_hull_meV_per_atom": 0, "magnetic_order": "none"}, "notes_on_the_results": {"notes": ["Another cut of this face gives 0.39 J/m², as the mean of its two sides."]}, "run_times": {"this_property": ["The learned potential PET-OMat, first guess at the structure, which DFT may not use (24 atoms): 14 s on 4 vCPUs (AMD EPYC).", "The learned potential PET-OMat, screening and relaxations of candidate slabs, 3 runs (at most 112 atoms): from 99 s (1 face) to 4.9 min (12 faces) on 16 vCPUs (Intel Xeon), summing to 8.7 min.", "r²SCAN+rVV10 relaxation in a fixed cell, 4 runs (48 atoms, cell with vacuum): from 6.0 min (33 k-points, 7 steps) to 16 min (22 k-points, 8 steps) on 16 vCPUs, summing to 44 min.", "r²SCAN+rVV10 single point, 7 runs: from 28 s (24 atoms, 510 k-points) to 3.1 min (48 atoms, 68 k-points, cell with vacuum) on 16 vCPUs (AMD EPYC), summing to 11 min.", "Together these used 17 vCPU-hours.", "These runs were for 4 cuts of its faces together."]}}